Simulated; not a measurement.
{"formula": "Gd4Po3S4", "space_group": "C2/m", "property": "magnetic ground state among collinear orders", "method": {"name": "r²SCAN+rVV10", "program": "dft", "known_error": "On compounds whose moments are Gd's in our tests, it told rightly whether a magnet has a net moment or is an antiferromagnet in 74 of 88, and gave a net moment to 14 of the 68 antiferromagnets."}, "notes": ["The moments are spins alone, and a site's is that within a sphere whose radius is about 0.4 of its atom's shortest bond.", "The values with spin–orbit coupling rest on a further run, with no atom moved and the spins started along c. All the others leave it out.", "Nearly all the compounds of Po from which the hull is built are copies of like elements' compounds, so a missing competing phase is likelier than usual.", "Without spin–orbit coupling, the gap in r²SCAN+rVV10 of a compound of Pb, Bi or Po can be far wider than the real one, as it is in PbTe and Bi₂Te₃.", "With spin–orbit coupling a gap in r²SCAN+rVV10 is usually too narrow, so it needn't be nearer the real one than the gap without."], "caution": "Some of these results are doubtful; see the notes after them.", "structure": {"cell": {"a": 6.798, "b": 14.157, "c": 6.778, "beta": 101.98}, "sites": [["Gd", "8j", 0.2376, 0.3379, 0.7435], ["Po", "2a", 0, 0, 0], ["Po", "4i", 0.3591, 0, 0.643], ["S", "4g", 0, 0.2786, 0], ["S", "4h", 0, 0.2136, 0.5]], "relaxed_in": "r²SCAN+rVV10", "starting_structure": "a guess, made by putting other elements into another crystal's structure, with its cell estimated from like compounds, by learned potentials and a fit to DFT's volumes"}, "values": {"magnetic_order": "antiferromagnetic", "kind_of_order_is_decided_in_this_method": true, "net_moment_μB_per_formula_unit": 0.0, "site_moments_μB": {"Gd": [6.97, -6.97]}, "with_spin_orbit": {"sizes_of_spin_moments_μB": {"Gd": 6.94}}, "without_it_on_the_same_k_points": {"sizes_of_spin_moments_μB": {"Gd": 6.97}}, "list_of_orders": [{"order": "spins opposed in all of the Gd–Gd pairs at 4.11 Å, none at 4.16 Å, all at 4.21 Å, none at 4.59 Å, all at 5.21 Å and all at 5.34 Å", "energy_meV_per_magnetic_atom": -4.4}, {"order": "the ground state's order (spins opposed in all of the Gd–Gd pairs at 4.11 Å, all at 4.16 Å, none at 4.21 Å, none at 4.59 Å, all at 5.21 Å and all at 5.34 Å)", "energy_meV_per_magnetic_atom": -4.4}, {"order": "spins opposed in none of the Gd–Gd pairs at 4.11 Å, all at 4.16 Å, all at 4.21 Å, all at 4.59 Å, none at 5.21 Å and none at 5.34 Å", "energy_meV_per_magnetic_atom": -4.2}, {"order": "spins opposed in none of the Gd–Gd pairs at 4.11 Å, all at 4.16 Å, all at 4.21 Å, all at 4.59 Å, all at 5.21 Å and none at 5.34 Å", "energy_meV_per_magnetic_atom": -3.8}, {"order": "parallel spins", "energy_meV_per_magnetic_atom": 0}]}, "ground_state": {"method": "r²SCAN+rVV10", "program": "dft", "energy_above_hull_meV_per_atom": 0}, "notes_on_the_results": {"notes": ["By their coarse meshes of k-points, the list's energies can be several meV off.", "Spins are opposed in all of the Gd–Gd pairs at 4.11 Å and in all at 4.16 Å. The spins form alternating (001) layers, 3.2 to 3.4 Å apart. The pairs that S bridges at over 140° are Gd–S–Gd at 5.21 Å (144°) and 5.34 Å (149°), all opposed.", "This is the lowest state found from 17 collinear starts. The list's distances and energies, per Gd, are from rougher runs with fewer k-points, on the structure relaxed from parallel spins. With the full k-points, and relaxed only where that promised a gain, this state lies 4.3 meV per Gd below parallel spins. Relaxing this order promised next to no gain, so its structure is the one to which the parallel start relaxed. In rougher runs, whose k-points may differ, another magnetic order lies only 1.3 meV per Gd above the one that is given, and has a gap in r²SCAN+rVV10 that is about 0.6 eV narrower. The list leaves out further states, from −3.6 up."]}}